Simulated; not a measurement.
{"formula": "(ClO2)BF4", "space_group": "Cc", "property": "spin–orbit splittings at the band edges", "method": {"name": "r²SCAN with spin–orbit coupling", "program": "dft", "known_error": "In our tests on 11 semiconductors with no atom heavier than tellurium, r²SCAN's split-off energies were typically 5% under the measured ones (in Carrier and Wei, arXiv:cond-mat/0403409), while its gaps are usually too narrow, and its spin splittings have had only one test against measurement (Sakano et al., arXiv:1205.3005)."}, "notes": ["The bands, and so the gap, were made self-consistent with spin–orbit coupling, with no atom moved.", "Coordinates of k are in the reciprocal axes of the conventional cell.", "The remaining notes are on the crystal's structure and ground state.", "In a crystal of molecules, the gap in r²SCAN+rVV10 was typically 35 to 45% narrower than by G₀W₀ in our tests."], "structure": {"cell": {"a": 5.226, "b": 8.246, "c": 9.389, "beta": 100}, "sites": [["B", "4a", 0, 0.0743, 0], ["Cl", "4a", 0.0024, 0.429, 0.2367], ["O", "4a", 0.4286, 0.2135, 0.8029], ["O", "4a", 0.4496, 0.0798, 0.2972], ["F", "4a", 0.1454, 0.2093, 0.048], ["F", "4a", 0.1423, 0.0684, 0.5482], ["F", "4a", 0.2632, 0.4264, 0.5471], ["F", "4a", 0.4526, 0.4299, 0.3457]], "relaxed_in": "r²SCAN+rVV10", "starting_structure": "a measured one from the Crystallography Open Database"}, "values": {"r²SCAN_gap_without_the_coupling_eV": 2.58, "r²SCAN_gap_with_the_coupling_eV": 2.58, "valence_top_at": "zone-boundary point k = (0, 1, 0)", "conduction_bottom_at": "zone-boundary point k = (0, 1, 0)", "valence_spin_splitting_meV": 0, "valence_spin_splitting_coefficient_α_eV_Å": "under 0.05", "conduction_spin_splitting_meV": 0, "conduction_spin_splitting_coefficient_α_eV_Å": "under 0.05"}, "ground_state": {"method": "r²SCAN+rVV10", "program": "dft", "energy_above_hull_meV_per_atom": 0, "magnetic_order": "none"}, "notes_on_the_results": {"notes": ["Without the coupling, neither edge is a threefold level that lies clear of the other bands, so no split-off energy is given.", "Spins at the valence edge: the band's two branches lie within 1 meV of each other. Near the zone-boundary point k = (0, 1, 0) they have no splitting that is linear in k, or one with a coefficient under 0.05 eV Å. The fit gives about 0.014, which is too small to be resolved here.", "Spins at the conduction edge: the band's two branches lie within 1 meV of each other. Near the zone-boundary point k = (0, 1, 0) they have no splitting that is linear in k, or one with a coefficient under 0.05 eV Å.", "The remaining notes are on the crystal's structure and ground state.", "Its volume ends 12% smaller than in the measured structure from which it began. The calculation leaves out thermal and zero-point expansion."]}, "run_times": {"this_property": ["r²SCAN single point (16 atoms, 42 k-points): 14 s on 4 vCPUs (AMD EPYC).", "r²SCAN single point (16 atoms, 196 k-points): 7 s on 16 vCPUs (AMD EPYC).", "r²SCAN single point with band energies (16 atoms, 42 k-points, bands at 109 k-points): 10 s on 16 vCPUs (AMD EPYC).", "r²SCAN single point with band energies (16 atoms, 42 k-points, bands at 5 k-points): 12 s on 4 vCPUs (AMD EPYC).", "r²SCAN+SOC single point with band energies (16 atoms, 42 k-points, with a search for the band edges over many further k-points): 36 s on 16 vCPUs (AMD EPYC).", "Together these used 16 vCPU-minutes."]}}